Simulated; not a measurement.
{"formula": "As2Se3", "space_group": "P-1", "property": "point defect", "of": {"defect": "Sn on As's site", "site": ["As", "2i", 0.0573, 0.1292, 0.1643]}, "method": {"name": "r²SCAN+rVV10 supercell at one k-point, searched from several starting structures in PBEsol, corrected for its size, and set against HSE06's band edges", "program": "VASP 6.6.1, with our DFT code for the band edges and the permittivity, and pydefect 0.10.1 for the correction"}, "notes": ["The remaining notes are on the crystal's structure and ground state.", "The gap in r²SCAN+rVV10 is typically 20 to 30% too narrow, by our tests."], "caution": "Some of these results are doubtful; see the notes after them.", "structure": {"cell": {"a": 6.063, "b": 9.103, "c": 10.547, "alpha": 102.12, "beta": 102.63, "gamma": 89.73}, "sites": [["As", "2i", 0.0573, 0.1292, 0.1643], ["As", "2i", 0.1786, 0.8173, 0.3373], ["As", "2i", 0.3925, 0.6878, 0.6667], ["As", "2i", 0.3942, 0.3701, 0.8275], ["Se", "2i", 0.0545, 0.2848, 0.8804], ["Se", "2i", 0.0854, 0.0779, 0.3829], ["Se", "2i", 0.2316, 0.3792, 0.2438], ["Se", "2i", 0.2604, 0.4275, 0.6104], ["Se", "2i", 0.3219, 0.7824, 0.8853], ["Se", "2i", 0.4955, 0.881, 0.2551]], "relaxed_in": "r²SCAN+rVV10", "starting_structure": "a guess, made by putting other elements into another crystal's structure, and relaxing or resizing it with learned potentials"}, "values": {"host_band_gap_eV": 1.9, "stable_charges": [0, -1], "transition_levels": [{"charges": "0/-1", "above_valence_band_eV": 0.54, "below_conduction_band_eV": 1.36}], "formation_energy_with_fermi_level_at_valence_band_top_eV": {"+1": 1.32, "0": 1.03, "-1": 1.57}, "formation_energy_with_fermi_level_in_mid_gap_eV": 0.62, "growth_for_these_energies": {"favours_the_defect": "most", "chemical_potentials_from_elements_at_0_K_eV": {"Sn": -1.04, "As": -0.07}, "in_equilibrium_with": ["solid As₄Se₄ from the Materials Project", "solid SnSe₂ from the Materials Project"]}, "unpaired_electrons": {"0": 1, "-1": 0}, "capture_of_a_carrier": {"charge_before": 0, "captures": "electron", "zero_phonon_line_eV": 1.36, "relaxation_energy_eV": 0.16, "mean_phonon_energy_meV": 18, "huang_rhys_factor": 8.9, "classical_barrier_to_nonradiative_capture_eV": 2.28, "emission_peak_if_radiative_eV": 1.2, "emission_width_at_300_K_eV": 0.22}}, "ground_state": {"method": "r²SCAN+rVV10", "program": "our DFT code", "energy_above_hull_meV_per_atom": 21, "magnetic_order": "none"}, "notes_on_the_results": {"notes": ["Charges from +1 to −1 were calculated, in a supercell of 60 atoms whose images lie 11.0 Å apart. There, at one mean-value k-point, away from Γ, VASP relaxed eleven defect structures with PBEsol, and then, with r²SCAN+rVV10, the best at each charge that the defect held. A relaxation stops, often at its first step in the second functional, once it is predicted to gain under 4 meV more in the first or 8 meV in the second, and that gain is counted. One that runs out of steps may have up to 50 meV left. The size correction (after Kumagai and Oba) uses a static permittivity of 7.2 to 10.2 by axis. Of three sites it is on the one that is lowest at a charge of −1, by 0.06 and 0.12 eV in PBEsol. Its other charges were started only there, and on another site its levels may differ. Of the four sites that As has, only three were calculated.", "Aligned by the mean electrostatic potential, HSE06's valence-band top lies 0.22 eV below r²SCAN+rVV10's, and its conduction-band bottom 0.27 eV above r²SCAN+rVV10's, whose gap is 1.41 eV with the supercell's settings. Unless it is said below, a deep level stays put while those edges move, so its depth changes by that edge's shift.", "No positive state was found to be stable in the gap (though the crossing (+1/0) lies only 0.29 eV inside the valence band).", "At a charge of −1, it has 3 Se at 2.71 Å, where As had 3 Se at 2.42 Å, and lies 0.3 Å off the site. At a charge of 0, with one unpaired electron and 44% of the atoms' spin on one Sn and two Se, it has 3 Se at 2.65 Å, where As had 3 Se at 2.42 Å.", "At a charge of 0 the defect can capture an electron from the conduction-band bottom, which frees 1.36 eV. The atoms then move, by 4.0 amu^½ Å in mass-weighted distance, and give 0.16 eV to phonons, so the emission peaks at 1.20 eV. Of that relaxation, 0.03 eV is the correction for the cell's size, mostly for the ions' polarisation beyond it. The motion and its forces are only those within the cell. By the forces that set off that motion, the phonons' mean energy is 18 meV, and so the Huang–Rhys factor is 8.9. That makes the band 0.13 eV wide at half its height in the cold, and 0.22 eV at 300 K. The two states' parabolas cross 2.3 eV up, which is the classical barrier to capture without light. Any error in HSE06's gap passes into these energies. Stiff modes rule the phonons' mean energy, so the Huang–Rhys factor is a lower bound. In our tests in GaN, this method's emission peaks were 0.15 to 0.9 eV too low.", "With the Fermi level less than 0.33 eV below the conduction-band bottom its energy is below zero, so it would form until it had pushed the Fermi level back.", "At a charge of +1, where it isn't stable, the last carriers may be the band's own, which only so small a cell holds near the defect. Only the nearest neighbours are listed, so longer bonds may be left out.", "The remaining notes are on the crystal's structure and ground state.", "The crystal lies 21 meV per atom above another structure of this formula, a measured one (COD 9011471) in space group P2_1/c."], "on_the_method": {"known_error": "Twenty donors' levels were 0.15 eV from measured ones on average, but the seven deeper than 0.1 eV were 0.4 off and the worst 1.4; formation energies were 0.5 eV off for Schottky and Frenkel pairs, nearly all in halides, and a like calculation of neutral oxygen vacancies was 0.8 eV off."}}, "run_times": {"this_property": ["Our DFT code, r²SCAN single point (20 atoms, 24 k-points): 25 s on 4 vCPUs (AMD EPYC).", "Our DFT code, r²SCAN single point (20 atoms, 72 k-points): 20 s on 16 vCPUs (AMD EPYC).", "Our DFT code, r²SCAN single point with band energies, 3 runs (20 atoms, 24 k-points): from 15 s (bands at 15 k-points) to 26 s (bands at 84 k-points) on 16 vCPUs (AMD EPYC), summing to 61 s.", "Our DFT code, HSE06 single point with band energies (20 atoms, 30 k-points, bands at 4 k-points): 6.8 min on 32 vCPUs (Intel Xeon).", "Our DFT code, r²SCAN single point with band energies (20 atoms, 45 k-points, bands at 4 k-points): 17 s on 16 vCPUs (Intel Xeon).", "Our DFT code, r²SCAN DFPT Γ-point phonons, permittivity and Born charges with their ground state (20 atoms, 36 k-points, further k-points of its own for the field's response): 4.5 min on 16 vCPUs (Intel Xeon).", "pydefect, finite-size charge corrections, 15 runs: 2 to 3 s each on 4 vCPUs (AMD EPYC), summing to 34 s.", "Its runs, timed or not, include those on the perfect crystal, and any on an element, but not those behind its hull of competing phases."]}}